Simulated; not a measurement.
{"formula": "SnTe2S6", "space_group": "C2/m", "property": "Seebeck coefficient against doping and temperature", "of": {"carriers": "holes"}, "method": {"name": "Boltzmann equation at a constant relaxation time, on HSE06's bands with spin–orbit coupling, as our own script fitted them to its levels and r²SCAN's", "program": "The DFT code and BoltzTraP2 26.3.1", "known_error": "In our tests on 16 doped crystals with gaps under 1 eV in r²SCAN, it missed 66 measured coefficients by 20 μV/K in the median, and nine in ten by under 70."}, "notes": ["BoltzTraP2 interpolated the bands from 533 k-points that symmetry leaves distinct, and misses further points near the edges by about 1 meV.", "Each mass is that of one parabolic band with as many holes and the same conductivity or Seebeck coefficient. Those are of the holes alone, and count the undoped crystal's own among them.", "The values without an axis are for grains of all orientations side by side. In so low a symmetry the axes are the conductivity's principal ones, which are found anew at each doping and temperature.", "While one sign of carrier conducts, the coefficient depends on how the relaxation time changes with energy, and not on its length. The second set of values has scattering in proportion to the density of states, which in doped crystals missed measurements by more, nearly always falling short, and sometimes had the wrong sign.", "The highest power factor is sought among the dopings of 10¹⁷ to 10²¹ per cm³ that give the coefficient the carriers' own sign, and leave the Fermi level within 0.5 eV of the gap.", "Doping only moves the Fermi level in the static crystal's bands, which is crude at 10²¹ per cm³. Phonon drag and polarons are left out, and whether the crystal can be so doped or so heated isn't calculated.", "The remaining notes are on the crystal's structure and ground state.", "Without spin–orbit coupling, a narrow gap in r²SCAN+rVV10 of a compound of Sb, Te, Hg or Tl can be too wide as well as too narrow."], "caution": "Some of these results are doubtful; see the notes after them.", "structure": {"cell": {"a": 16.111, "b": 3.753, "c": 7.366, "beta": 100.21}, "sites": [["Sn", "2a", 0, 0, 0], ["Te", "4i", 0.3361, 0, 0.6772], ["S", "4i", 0.1585, 0, 0.0524], ["S", "4i", 0.1547, 0, 0.5658], ["S", "4i", 0.4973, 0, 0.7528]], "relaxed_in": "r²SCAN+rVV10", "starting_structure": "a calculated one from the Alexandria database"}, "values": {"net_doping_per_cm3": [1e+18, 1e+19, 1e+20, 1e+21], "seebeck_coefficient_microvolt_per_K": {"300 K": [658, 460, 262, 81], "600 K": [723, 524, 326, 134], "900 K": [665, 559, 362, 166]}, "seebeck_coefficient_with_scattering_by_density_of_states_microvolt_per_K": {"300 K": [635, 437, 243, 80], "600 K": [711, 513, 316, 127], "900 K": [51, 538, 353, 159]}, "seebeck_coefficient_by_axis_microvolt_per_K": {"best conducting": {"300 K": [647, 449, 251, 65], "600 K": [702, 504, 306, 110], "900 K": [665, 534, 337, 188]}, "second": {"300 K": [675, 477, 281, 99], "600 K": [747, 549, 351, 157], "900 K": [649, 583, 386, 140]}, "third": {"300 K": [669, 471, 274, 94], "600 K": [739, 540, 342, 147], "900 K": [727, 572, 374, 174]}}, "conductivity_over_relaxation_time_1e18_per_ohm_m_s": {"300 K": [0.029, 0.29, 2.9, 26], "600 K": [0.027, 0.27, 2.6, 25], "900 K": [0.027, 0.25, 2.5, 24]}, "conductivity_over_relaxation_time_by_axis_1e18_per_ohm_m_s": {"best conducting": {"300 K": [0.052, 0.52, 5.1, 40], "600 K": [0.042, 0.42, 4.1, 34], "900 K": [0.038, 0.35, 3.5, 32]}, "second": {"300 K": [0.027, 0.27, 2.7, 29], "600 K": [0.029, 0.3, 3.0, 31], "900 K": [0.035, 0.31, 3.1, 30]}, "third": {"300 K": [0.0086, 0.086, 0.86, 8.7], "600 K": [0.0088, 0.088, 0.88, 8.9], "900 K": [0.0093, 0.089, 0.89, 8.9]}}, "undoped_seebeck_coefficient_microvolt_per_K": {"600 K": -480, "900 K": -285}, "undoped_seebeck_coefficient_with_scattering_by_density_of_states_microvolt_per_K": {"600 K": -910, "900 K": -592}, "undoped_seebeck_coefficient_by_axis_microvolt_per_K": {"best conducting": {"600 K": -642, "900 K": -402}, "second": {"600 K": -340, "900 K": -175}, "third": {"600 K": -121, "900 K": 24}}, "undoped_conductivity_over_relaxation_time_1e18_per_ohm_m_s": {"600 K": 0.00022, "900 K": 0.014}, "undoped_conductivity_over_relaxation_time_by_axis_1e18_per_ohm_m_s": {"best conducting": {"600 K": 0.00034, "900 K": 0.023}, "second": {"600 K": 0.00028, "900 K": 0.016}, "third": {"600 K": 4.4e-05, "900 K": 0.0029}}, "undoped_carriers_of_each_sign_per_cm3": {"600 K": 2000000000000000.0, "900 K": 1.5e+17}, "fermi_level_below_the_valence_band_top_eV": {"300 K": [-0.14, -0.08, -0.02, 0.09], "600 K": [-0.33, -0.21, -0.08, 0.07], "900 K": [-0.52, -0.35, -0.17, 0.05]}, "conductivity_mass_in_electron_masses": {"300 K": [0.96, 0.96, 0.97, 1.1], "600 K": [1.1, 1.1, 1.1, 1.1], "900 K": [1.1, 1.1, 1.1, 1.2]}, "seebeck_mass_in_electron_masses": {"300 K": [3.6, 3.6, 3.5, 2.8], "600 K": [3.0, 3.0, 2.9, 2.6], "900 K": [2.6, 2.6, 2.6, 2.4]}, "highest_power_factor_over_relaxation_time_1e10_W_per_m_K2_s": {"300 K": 25, "600 K": 47, "900 K": 66}, "doping_at_that_power_factor_per_cm3": {"300 K": 3e+20, "600 K": 6e+20, "900 K": 9e+20}, "seebeck_coefficient_at_that_power_factor_microvolt_per_K": {"300 K": 167, "600 K": 171, "900 K": 176}, "gap_of_these_bands_eV": 1.13}, "ground_state": {"method": "r²SCAN+rVV10", "program": "dft", "energy_above_hull_meV_per_atom": 63, "magnetic_order": "none"}, "notes_on_the_results": {"notes": ["The bands are r²SCAN's, corrected by a fit to HSE06's own levels at 45 k-points. Near the edges the fit misses a point that is left out of it by about 4 meV, on average.", "The bands have a gap of 1.13 eV, against a gap of 0.84 eV in r²SCAN with spin–orbit coupling.", "Within 0.3 eV of their top, the valence bands have maxima at a point near k = (0.57, 0.09, 0.35) (one valley) and at a point near k = (1, 0.19, −0.5) (2 valleys, 0.12 eV lower). Here k is in the reciprocal axes of the conventional cell. Valleys with a barrier of under 15 meV between them count as one.", "The undoped crystal's own electrons and holes change the coefficient by 10 μV/K or more up to 10¹⁸ per cm³ at 900 K, and the second set's often at heavier doping and lower temperature too. Those values hang on the gap, and on giving electrons and holes the same relaxation time.", "The undoped values hang on the gap, and the coefficient above all on the assumption that electrons and holes have the same relaxation time. At 600 K they hold only for a perfect crystal, since a real one's defects can outnumber so few carriers. At 600 K the coefficient can be tens of μV/K off, since the sums count no state over 18 kT from the Fermi level. At 300 K the gap is too wide for the sums to give them."]}, "run_times": {"this_property": ["r²SCAN single point, 2 runs (9 atoms): 7 s (48 k-points) and 14 s (200 k-points) on 4 vCPUs (AMD EPYC).", "r²SCAN single point with band energies (9 atoms, 120 k-points, bands at 197 k-points): 10 s on 16 vCPUs (AMD EPYC).", "r²SCAN single point with band energies, 3 runs (9 atoms, 120 k-points): from 12 s (bands at 15 k-points) to 18 s (bands at 56 k-points) on 4 vCPUs (AMD EPYC), summing to 44 s.", "r²SCAN+SOC single point with band energies, 7 runs (9 atoms, 96 k-points): from 13 s (bands at 23 k-points) to 50 s (bands at 135 k-points) on 16 vCPUs, summing to 2.9 min.", "Gaussian-process model of a hybrid's correction to the bands, 3 runs: 1 to 2 s each on 4 vCPUs (AMD EPYC), summing to 5 s.", "HSE06+SOC single point with band energies, 2 runs (9 atoms, 25 k-points, light settings): 32 s (bands at 16 k-points) and 45 s (bands at 20 k-points) on 16 vCPUs (AMD EPYC).", "BoltzTraP2, band interpolation and Boltzmann transport (9 atoms, 7 bands, 533 irreducible k-points): 5 s on 4 vCPUs (AMD EPYC).", "BoltzTraP2, band interpolation and search for valleys (9 atoms, 7 bands, 533 irreducible k-points): 4 s on 4 vCPUs (AMD EPYC).", "Together these used 74 vCPU-minutes."]}}